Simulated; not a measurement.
{"material": "amorphous SiO₂/largely crystalline HfO₂ with an oxide layer of 50% Al and 50% Zr", "family": "dipole layers between amorphous silica and largely crystalline hafnia", "design": {"dopant": "Al", "codopant": "Zr", "share": 50}, "added_cations_1e14_per_cm2": {"Al": 3.63, "Zr": 3.63}, "method": "Learned potentials made this structure. NEP89 quenched the two films, and PET-MAD relaxed them, and then, with every mass set to 25 u, melted the middle of the stack at 5000 K, held it at 3200 K for 4.5 ps, cooled it to 1400 K in 9 ps and then to 100 K, and relaxed it. r²SCAN at 500 eV (PAW, Γ point, dipole correction) then relaxed it for up to 12 steps, towards 0.12 eV/Å. Atoms tagged 0 stayed where the potentials put them, and those tagged 2 moved as one body. The undoped stacks' and crystalline oxides' values were calculated beforehand in the DFT code, with the same PAW files. A threshold shift is the vacuum step of a blank, which is the same stack with a layer of HfO₂, less this stack's.", "check_against_measurements": "This method missed its check: for six elements, differences between mean shifts were 0.32 V off, where 0.25 was allowed and predicting no change gives 0.44. That supports a large change's direction, and not its size. The other quantities are unchecked. Measured with Al alone, in other stacks: +40 mV for each 10¹⁴/cm² (Suarez-Segovia et al., IEEE Electron Device Letters), and +0.12 V for 0.56 nm of its oxide (Zheng et al., IEEE Transactions on Electron Devices, 2022). No measured shift was compared for Zr.", "limits": "There is no silicon channel, gate metal or fixed charge, and the layer was put at the interface by hand. The potentials have no explicit long-range electrostatics. PET-MAD's energies favour large dipoles more than r²SCAN's do, so it probably exaggerates differences between layers. The slab's free faces can set its gap. The melt's height is fixed by an assumed volume for each oxide, which the added thickness mostly repeats.", "note": "This is one small glass. Its step scatters from glass to glass by 0.6 to 1.2 V, depending on the layer, so only the mean of many is a prediction. A state's shares are as the DFT code divides it among the atoms, and another division would give other shares.", "zero_of_the_shifts": "The blank only adds HfO₂ to HfO₂, which should shift nothing, yet its vacuum step lies 0.26 ± 0.05 V from that of the stack with no layer, for an unknown cause. So the zero of these shifts is unsure by about that much, and those from the blank were mostly more negative than the measured ones.", "threshold_shift_of_all_cells_V": {"mean": 0.092, "standard_error": 0.076, "cells": 128, "mean_from_the_stack_with_no_layer": 0.357}, "r2SCAN": {"vacuum_step_hafnia_less_silica_eV": -1.166, "slab_gap_eV": 4.23, "highest_filled_state_shares": {"O": 0.95, "Si": 0.0, "Hf": 0.04, "Al": 0.0, "Zr": 0.0}, "lowest_empty_state_shares": {"O": 0.41, "Si": 0.0, "Hf": 0.49, "Al": 0.0, "Zr": 0.1}, "threshold_shift_V": 0.418, "largest_force_left_eV_per_angstrom": 0.09, "dopants": {"Al": {"effective_coordination_number": 3.91, "oxygen_bond_angstrom": 1.763, "share_of_its_oxygens_on_Si": 0.31, "share_of_its_oxygens_on_Hf": 0.62}, "Zr": {"effective_coordination_number": 4.58, "oxygen_bond_angstrom": 2.051, "share_of_its_oxygens_on_Si": 0.26, "share_of_its_oxygens_on_Hf": 0.63}}, "Si_O_Si_bridges": 42, "oxygens_on_one_Si": 11, "O_O_bonds": 0}, "structure_from_the_learned_potentials": {"cell_angstrom": [10.5, 10.5, 29.0], "elements": "O Si Si O Si Si O O O O O O O O Si Si O Si O O Si O Si O O O O O O O O O Si Si Si Si O Si O O O O O O O O O Si Si Si O O Si O Si Si Si O O Si O Si O O O O O O O O Si O O O O Hf O Hf Hf O O Hf O O Hf O O O O O O O O O Hf O O O O Hf Hf O Hf Hf Hf O O Hf O Hf O O Hf Hf Hf O Hf O Hf Hf O Hf O O O O O O O O O O O O Hf O O Hf O O Hf Hf O O O O O O Al Zr Al Al Zr O Zr O O O Zr O O Al O O O O", "tags": "0011110101001001111010101000011110000011100111111000010001011110000010012121122121112112222211121212122112222122222112121111111221211112222112121111111111111111111111", "positions_angstrom": [[3.792, 8.636, 7.738], [7.759, 6.128, 6.005], [9.783, 1.183, 9.575], [4.698, 9.755, 12.374], [0.157, 8.649, 9.061], [1.753, 7.596, 11.563], [2.529, 9.743, 5.809], [3.842, 5.2, 9.874], [0.84, 8.974, 7.612], [9.658, 7.37, 9.042], [9.82, 1.981, 8.14], [0.315, 0.647, 6.12], [1.268, 8.277, 10.189], [5.934, 2.507, 5.714], [5.158, 8.145, 8.479], [7.343, 0.556, 11.456], [7.865, 3.813, 11.899], [3.233, 0.908, 9.193], [7.64, 1.216, 19.628], [5.305, 6.587, 8.097], [7.89, 9.118, 13.811], [7.894, 6.068, 7.616], [4.456, 5.856, 11.199], [7.062, 10.428, 5.669], [6.414, 3.155, 9.784], [6.581, 5.103, 5.557], [7.075, 1.338, 7.866], [5.059, 8.904, 5.431], [7.426, 7.683, 5.596], [5.393, 8.373, 10.049], [3.559, 7.48, 11.334], [6.188, 0.523, 10.291], [7.181, 4.39, 10.575], [0.003, 4.905, 6.144], [1.467, 10.311, 6.893], [2.9, 5.617, 5.938], [6.392, 8.9, 7.736], [5.436, 4.038, 6.022], [4.078, 2.277, 13.57], [3.798, 5.157, 12.479], [8.515, 1.286, 10.598], [0.161, 3.307, 5.99], [8.515, 2.015, 5.818], [6.056, 5.572, 11.04], [1.535, 8.478, 12.854], [0.408, 1.985, 10.349], [2.91, 1.952, 10.388], [7.369, 2.964, 13.18], [6.09, 1.667, 9.114], [7.073, 1.446, 6.248], [10.377, 5.223, 7.742], [4.625, 1.343, 8.446], [3.629, 8.592, 6.102], [8.455, 5.031, 9.792], [6.535, 8.962, 6.097], [9.963, 1.967, 6.52], [4.356, 5.309, 8.361], [1.592, 3.394, 12.239], [9.2, 5.596, 5.422], [1.611, 2.063, 11.401], [3.38, 9.985, 10.022], [4.294, 9.087, 11.008], [9.952, 10.065, 9.432], [1.372, 5.433, 5.47], [4.016, 4.548, 5.351], [2.956, 5.472, 7.563], [5.168, 4.098, 7.637], [2.117, 0.875, 7.967], [8.533, 2.548, 14.165], [3.246, 7.139, 5.53], [9.157, 5.873, 8.595], [7.774, 9.696, 12.232], [4.306, 7.443, 23.649], [9.474, 8.345, 17.739], [0.809, 10.257, 23.604], [6.148, 10.466, 19.578], [4.374, 9.184, 19.961], [0.808, 3.637, 22.114], [4.309, 8.889, 22.127], [5.216, 5.868, 15.222], [6.06, 5.052, 21.633], [2.402, 4.856, 19.494], [7.965, 3.791, 20.081], [2.998, 10.213, 14.658], [4.307, 3.636, 22.117], [9.399, 9.51, 14.376], [3.598, 3.55, 16.004], [6.06, 10.302, 21.643], [0.807, 5.002, 23.589], [7.806, 10.256, 23.604], [7.81, 5.004, 23.59], [2.558, 5.051, 21.634], [10.436, 0.627, 18.501], [0.692, 0.65, 15.562], [2.87, 10.316, 19.492], [7.805, 2.199, 23.645], [7.534, 7.549, 13.94], [7.805, 7.443, 23.648], [8.374, 1.049, 16.498], [6.057, 6.299, 23.22], [7.569, 7.869, 18.298], [4.306, 2.197, 23.648], [0.808, 8.89, 22.13], [1.702, 4.472, 16.366], [9.701, 4.996, 19.302], [2.558, 2.522, 21.832], [9.558, 7.776, 21.838], [7.808, 8.89, 22.128], [9.556, 10.302, 21.648], [6.215, 4.793, 19.435], [6.057, 7.776, 21.837], [2.557, 10.303, 21.645], [9.557, 6.297, 23.22], [9.556, 1.055, 23.228], [2.557, 6.298, 23.22], [2.414, 3.421, 18.093], [0.888, 7.507, 18.08], [0.808, 2.199, 23.644], [9.983, 10.276, 16.779], [6.057, 1.051, 23.226], [6.636, 9.772, 17.718], [8.904, 3.289, 15.988], [2.89, 0.486, 17.581], [4.54, 1.248, 19.349], [0.666, 3.613, 20.035], [2.28, 5.119, 14.496], [5.575, 6.583, 18.742], [9.557, 2.524, 21.834], [4.312, 10.255, 23.601], [6.242, 3.843, 13.887], [4.309, 5.002, 23.59], [2.776, 6.132, 17.773], [8.054, 6.079, 19.047], [0.822, 6.247, 19.766], [4.682, 6.841, 16.966], [9.558, 5.051, 21.632], [6.056, 2.523, 21.833], [7.806, 3.638, 22.115], [2.558, 7.777, 21.837], [4.272, 4.208, 20.009], [4.352, 4.174, 14.294], [2.558, 1.053, 23.227], [6.734, 10.005, 14.658], [0.808, 7.443, 23.648], [3.988, 8.576, 16.715], [1.396, 0.804, 12.403], [8.085, 5.019, 15.649], [0.291, 3.437, 15.633], [6.792, 0.276, 16.275], [0.948, 10.141, 13.866], [2.752, 9.744, 16.345], [7.039, 6.333, 15.146], [9.397, 1.93, 19.536], [7.481, 8.89, 20.012], [4.237, 2.358, 17.581], [1.478, 8.892, 19.45], [6.704, 7.364, 16.557], [5.789, 3.588, 17.923], [4.731, 0.553, 13.997], [1.235, 8.822, 16.54], [5.287, 1.204, 16.053], [1.944, 4.943, 12.782], [9.333, 3.324, 18.064], [0.234, 5.587, 17.445], [1.255, 6.11, 11.741], [6.701, 1.543, 12.612]]}, "structure_after_r2SCAN": {"cell_angstrom": [10.5, 10.5, 29.0], "elements": "O Si Si O Si Si O O O O O O O O Si Si O Si O O Si O Si O O O O O O O O O Si Si Si Si O Si O O O O O O O O O Si Si Si O O Si O Si Si Si O O Si O Si O O O O O O O O Si O O O O Hf O Hf Hf O O Hf O O Hf O O O O O O O O O Hf O O O O Hf Hf O Hf Hf Hf O O Hf O Hf O O Hf Hf Hf O Hf O Hf Hf O Hf O O O O O O O O O O O O Hf O O Hf O O Hf Hf O O O O O O Al Zr Al Al Zr O Zr O O O Zr O O Al O O O O", "tags": "0011110101001001111010101000011110000011100111111000010001011110000010012121122121112112222211121212122112222122222112121111111221211112222112121111111111111111111111", "positions_angstrom": [[3.792, 8.636, 7.738], [7.759, 6.128, 6.005], [9.853, 1.209, 9.586], [4.824, 9.741, 12.358], [0.198, 8.637, 9.075], [1.837, 7.587, 11.551], [2.529, 9.743, 5.809], [3.866, 5.202, 9.881], [0.84, 8.974, 7.612], [9.656, 7.385, 9.038], [9.82, 1.981, 8.14], [0.315, 0.647, 6.12], [1.327, 8.196, 10.154], [5.934, 2.507, 5.714], [5.158, 8.145, 8.479], [7.417, 0.511, 11.419], [7.911, 3.794, 11.877], [3.237, 0.913, 9.191], [7.897, 1.186, 19.572], [5.305, 6.587, 8.097], [8.067, 9.098, 13.749], [7.894, 6.068, 7.616], [4.521, 5.866, 11.181], [7.062, 10.428, 5.669], [6.424, 3.144, 9.785], [6.581, 5.103, 5.557], [7.075, 1.338, 7.866], [5.059, 8.904, 5.431], [7.426, 7.683, 5.596], [5.433, 8.383, 10.036], [3.631, 7.478, 11.319], [6.23, 0.51, 10.284], [7.214, 4.37, 10.563], [0.003, 4.905, 6.144], [1.467, 10.311, 6.893], [2.9, 5.617, 5.938], [6.392, 8.9, 7.736], [5.436, 4.038, 6.022], [4.237, 2.275, 13.488], [3.923, 5.151, 12.474], [8.56, 1.271, 10.565], [0.161, 3.307, 5.99], [8.515, 2.015, 5.818], [6.115, 5.574, 11.006], [1.695, 8.534, 12.803], [0.414, 2.104, 10.359], [2.921, 1.984, 10.356], [7.545, 2.893, 13.164], [6.096, 1.66, 9.115], [7.073, 1.446, 6.248], [10.377, 5.223, 7.742], [4.625, 1.343, 8.446], [3.629, 8.592, 6.102], [8.483, 5.009, 9.779], [6.535, 8.962, 6.097], [9.963, 1.967, 6.52], [4.356, 5.309, 8.361], [1.699, 3.42, 12.272], [9.2, 5.596, 5.422], [1.645, 2.123, 11.389], [3.407, 10.0, 10.043], [4.352, 9.103, 11.006], [10.098, 10.092, 9.497], [1.372, 5.433, 5.47], [4.016, 4.548, 5.351], [2.956, 5.472, 7.563], [5.168, 4.098, 7.637], [2.117, 0.875, 7.967], [8.782, 2.481, 14.059], [3.246, 7.139, 5.53], [9.157, 5.873, 8.595], [7.883, 9.654, 12.17], [4.571, 7.425, 23.577], [9.723, 8.327, 17.689], [1.074, 10.24, 23.532], [6.411, 10.434, 19.511], [4.632, 9.163, 19.889], [1.073, 3.62, 22.042], [4.574, 8.871, 22.055], [5.455, 5.858, 15.131], [6.325, 5.035, 21.561], [2.662, 4.853, 19.43], [8.239, 3.77, 19.998], [3.161, 10.258, 14.607], [4.572, 3.619, 22.045], [9.571, 9.509, 14.295], [3.815, 3.512, 15.945], [6.325, 10.284, 21.571], [1.072, 4.985, 23.517], [8.07, 10.239, 23.532], [8.075, 4.986, 23.518], [2.823, 5.033, 21.562], [10.682, 0.629, 18.466], [0.838, 0.681, 15.532], [3.137, 10.306, 19.437], [8.07, 2.181, 23.573], [7.755, 7.521, 13.873], [8.07, 7.426, 23.576], [8.58, 1.054, 16.449], [6.322, 6.281, 23.147], [7.824, 7.843, 18.227], [4.571, 2.179, 23.576], [1.073, 8.873, 22.058], [1.915, 4.438, 16.329], [9.956, 4.995, 19.218], [2.823, 2.505, 21.76], [9.823, 7.758, 21.766], [8.073, 8.872, 22.056], [9.821, 10.285, 21.576], [6.473, 4.779, 19.357], [6.322, 7.758, 21.764], [2.822, 10.286, 21.573], [9.822, 6.28, 23.148], [9.821, 1.038, 23.156], [2.822, 6.281, 23.147], [2.666, 3.406, 18.053], [1.15, 7.502, 18.001], [1.073, 2.181, 23.572], [10.19, 10.276, 16.775], [6.322, 1.034, 23.154], [6.888, 9.748, 17.645], [9.138, 3.246, 15.897], [3.131, 0.476, 17.521], [4.804, 1.224, 19.283], [0.92, 3.61, 19.961], [2.495, 5.162, 14.52], [5.805, 6.551, 18.652], [9.822, 2.506, 21.762], [4.577, 10.237, 23.529], [6.445, 3.705, 13.985], [4.574, 4.985, 23.518], [3.026, 6.121, 17.694], [8.298, 6.061, 18.981], [1.077, 6.248, 19.69], [4.921, 6.829, 16.872], [9.823, 5.033, 21.56], [6.321, 2.506, 21.761], [8.071, 3.62, 22.043], [2.823, 7.759, 21.765], [4.532, 4.18, 19.933], [4.559, 4.156, 14.251], [2.822, 1.036, 23.155], [6.93, 9.976, 14.614], [1.073, 7.426, 23.576], [4.218, 8.56, 16.607], [1.445, 0.831, 12.342], [8.323, 4.983, 15.567], [0.513, 3.45, 15.52], [7.009, 0.265, 16.212], [1.096, 10.175, 13.837], [2.983, 9.744, 16.282], [7.28, 6.306, 15.079], [9.634, 1.951, 19.477], [7.732, 8.859, 19.939], [4.477, 2.351, 17.537], [1.759, 8.874, 19.361], [6.954, 7.335, 16.486], [6.052, 3.568, 17.85], [4.91, 0.572, 13.962], [1.461, 8.84, 16.469], [5.504, 1.19, 15.995], [2.077, 4.955, 12.834], [9.601, 3.316, 17.969], [0.48, 5.579, 17.383], [1.357, 6.113, 11.809], [6.826, 1.49, 12.607]]}, "run_times": ["melt and quench of 2 cells with the learned potential PET-MAD, 64 runs (166 atoms): 2,160 to 4,729 s each on 4 vCPUs (Intel Xeon).", "r²SCAN relaxation, 128 runs (166 atoms): 83 to 837 s each on 16 vCPUs (AMD EPYC, Intel Xeon).", "HSE06 single point, 4 runs (166 atoms): 379 to 714 s each on 16 vCPUs (AMD EPYC, Intel Xeon)."]}